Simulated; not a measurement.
{"formula": "Zn2GeSiP4", "space_group": "I-4", "property": "point defect", "of": {"defect": "Al on Si's site"}, "method": {"name": "r²SCAN supercell at one k-point, searched from several starting structures in PBEsol, corrected for its size, and set against HSE06's band edges", "program": "VASP 6.6.1, with our DFT code for the band edges and the permittivity, and pydefect 0.10.1 for the correction", "known_error": "Twenty-four acceptors' levels were 0.26 eV from measured ones on average, and mostly too deep; formation energies were 0.5 eV off for Schottky and Frenkel pairs, nearly all in halides, and a like calculation of neutral oxygen vacancies was 0.8 eV off."}, "notes": ["Charges from +1 to −1 were calculated, in a supercell of 48 atoms whose images lie 10.1 Å apart. There, at one mean-value k-point, away from Γ, VASP relaxed eight defect structures with PBEsol, and then, with r²SCAN, the best at each charge that the defect held. A relaxation stops, often at its first step in the second functional, once it is predicted to gain under 4 meV more in the first or 8 meV in the second, and that gain is counted. One that runs out of steps may have up to 50 meV left. The size correction (after Kumagai and Oba) uses a static permittivity of 11.7 to 11.9 by axis.", "Only the nearest neighbours are listed, so longer bonds may be left out.", "The remaining notes are on the crystal's structure and ground state.", "The gap in r²SCAN is typically 20 to 30% too narrow, by our tests."], "structure": {"cell": {"a": 5.413, "c": 10.595}, "sites": [["Zn", "2a", 0, 0, 0], ["Zn", "2c", 0, 0.5, 0.25], ["Ge", "2b", 0, 0, 0.5], ["Si", "2d", 0, 0.5, 0.75], ["P", "8g", 0.2395, 0.2563, 0.6277]], "relaxed_in": "r²SCAN", "starting_structure": "a calculated one from the Open Quantum Materials Database"}, "values": {"host_band_gap_eV": 1.89, "stable_charges": [0, -1], "transition_levels": [{"charges": "0/-1", "above_valence_band_eV": 0.04, "below_conduction_band_eV": 1.85, "kind": "shallow acceptor"}], "formation_energy_with_fermi_level_at_valence_band_top_eV": {"0": 0.99, "-1": 1.03}, "formation_energy_with_fermi_level_in_mid_gap_eV": 0.09, "growth_for_these_energies": {"favours_the_defect": "most", "chemical_potentials_from_elements_at_0_K_eV": {"Al": -1.09, "Si": -0.62}, "in_equilibrium_with": ["solid ZnSiP₂ from the Materials Project", "solid AlP from the Materials Project", "solid ZnP₂ from the Materials Project", "solid Zn₃P₂ from the Materials Project"]}}, "ground_state": {"method": "r²SCAN", "program": "our DFT code", "energy_above_hull_meV_per_atom": 0, "magnetic_order": "none"}, "notes_on_the_results": {"notes": ["Aligned by the mean electrostatic potential, HSE06's valence-band top lies 0.30 eV below r²SCAN's, and its conduction-band bottom 0.17 eV above r²SCAN's, whose gap is 1.41 eV with the supercell's settings. Unless it is said below, a deep level stays put while those edges move, so its depth changes by that edge's shift.", "The level (0/−1) is shallow: no deeper state of its hole was found by a search that began in PBEsol, and a hydrogen-like model with a calculated band mass of 0.37 free-electron masses binds it by roughly 0.036 eV.", "At a charge of −1, it has 4 P at 2.33 Å, where Si had 4 P at 2.26 Å.", "With the Fermi level less than 0.86 eV below the conduction-band bottom its energy is below zero, so it would form until it had pushed the Fermi level back."]}, "run_times": {"this_property": ["Our DFT code, r²SCAN single point (8 atoms, 75 k-points): 7 s on 4 vCPUs (AMD EPYC).", "Our DFT code, HSE06 single point with band energies, 2 runs (8 atoms, 5×5×5 k-mesh): 62 s (bands at 1 k-point) and 91 s (bands at 3 k-points) on 16 vCPUs (AMD EPYC).", "Our DFT code, r²SCAN single point with band energies (8 atoms, 128 k-points, bands at 4 k-points): 10 s on 4 vCPUs (AMD EPYC).", "Our DFT code, r²SCAN DFPT Γ-point phonons, permittivity and Born charges with their ground state (8 atoms, 5×5×5 k-mesh, further k-points of its own for the field's response): 27 s on 16 vCPUs (AMD EPYC).", "pydefect, finite-size charge corrections, 7 runs: 2 s each on 4 vCPUs, summing to 14 s.", "Its runs, timed or not, include those on the perfect crystal, and any on an element, but not those behind its hull of competing phases."]}}